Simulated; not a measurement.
{"formula": "Mn2TeI8", "space_group": "C2/m", "property": "electric field gradients and quadrupole couplings", "method": {"name": "r²SCAN+U+rVV10 (U = 1.7 eV on Mn)", "program": "dft", "known_error": "In our tests on 74 crystals, none a known magnet or with a U, 83 quadrupole couplings lay typically 10% from the measured ones, but small ones can be far off, and in four salts with nearly degenerate d orbitals Fe's Mössbauer splittings were mostly 1.6 to 3 times too large."}, "notes": ["The gradients are for atoms at rest. Vzz is the tensor's principal value of largest size. A coupling is the size of eQVzz/h, for the isotope's tabulated quadrupole moment Q (Stone, IAEA, INDC(NDS)-0833, 2021). A site's number counts its element's sites in the structure's order.", "Spin–orbit coupling is left out, which can move the gradients at and beside Te and I. In our tests it moved some heavy elements' by next to nothing, and Bi's in Bi₂Se₃ by over half.", "The gradients are those of the magnetic state, whose order, uneven filling of the orbitals or slight distortion can give a site a gradient or an asymmetry that the structure's symmetry forbids. Where it makes a site's atoms differ, the largest is given. An NQR line leaves out the hyperfine field of that order, which would split it.", "The remaining notes are on the crystal's structure and ground state.", "In our tests on five chlorides and bromides, the gap in r²SCAN with a U was up to 1.5 eV too narrow.", "With spin–orbit coupling a gap in r²SCAN+U+rVV10 is usually too narrow, so it needn't be nearer the real one than the gap without.", "r²SCAN+U+rVV10 can choose the wrong magnetic order, or give one to a crystal that really has none."], "caution": "The crystal's structure or ground state is in some doubt; see the notes after the results.", "structure": {"cell": {"a": 15.029, "b": 8.338, "c": 7.108, "beta": 90.79}, "sites": [["Mn", "4i", 0.1673, 0, 0.4262], ["Te", "2a", 0, 0, 0], ["I", "4i", 0.1765, 0, 0.8113], ["I", "4i", 0.3362, 0, 0.3344], ["I", "8j", 0.0741, 0.2498, 0.2581]], "relaxed_in": "r²SCAN+U+rVV10 (U = 1.7 eV on Mn)", "starting_structure": "a calculated one from the Alexandria database"}, "values": {"sites": {"Mn": {"Vzz_1e21_V_per_m2": -2.82, "asymmetry": 0.71, "isotope": "55Mn", "quadrupole_coupling_size_MHz": 22.5, "highest_NQR_line_MHz": 6.25}, "Te": {"Vzz_1e21_V_per_m2": 7.53, "asymmetry": 0.01}, "I1": {"Vzz_1e21_V_per_m2": 56.3, "asymmetry": 0.71, "Vzz_axis": "towards a neighbouring Te", "isotope": "127I", "quadrupole_coupling_size_MHz": 937, "highest_NQR_line_MHz": 260}, "I2": {"Vzz_1e21_V_per_m2": 22.3, "asymmetry": 0.45, "Vzz_axis": "towards a neighbouring Mn", "isotope": "127I", "quadrupole_coupling_size_MHz": 371, "highest_NQR_line_MHz": 107}, "I3": {"Vzz_1e21_V_per_m2": 52.1, "asymmetry": 0.78, "Vzz_axis": "towards a neighbouring Te", "isotope": "127I", "quadrupole_coupling_size_MHz": 868, "highest_NQR_line_MHz": 238}}}, "ground_state": {"method": "r²SCAN+U+rVV10", "program": "dft", "energy_above_hull_meV_per_atom": 83, "magnetic_order": "antiferromagnetic"}, "notes_on_the_results": {"notes": ["By Löwdin's projections, I1's p orbital along the axis of Vzz holds 1.50 electrons, and the two across it 1.89 each on average; I2's p orbital along the axis of Vzz holds 1.75 electrons, and the two across it 1.89 each on average; I3's p orbital along the axis of Vzz holds 1.50 electrons, and the two across it 1.88 each on average. These counts move charge from anions to cations, so they compare only between sites with like neighbours, and to about 0.03 electron. In our tests such counts followed large changes of a gradient, but not always those of about 10%.", "The remaining notes are on the crystal's structure and ground state.", "The crystal's relaxation moved far from the starting structure.", "The ground state's band edges weren't searched for again with spin–orbit coupling, so its gap with that may be too wide."]}, "run_times": {"this_property": ["r²SCAN+U+rVV10 single point with electric field gradients (22 atoms, 45 k-points, spin-polarised): 39 s on 16 vCPUs (AMD EPYC).", "r²SCAN+U+rVV10 single point (22 atoms, 45 k-points, spin-polarised): 56 s on 16 vCPUs (AMD EPYC).", "Together these used 25 vCPU-minutes."]}}